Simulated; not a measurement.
{"formula": "MnRh3", "space_group": "Cmmm", "property": "orbital make-up of the electronic states", "method": {"name": "r²SCAN, with Löwdin's projections of the states", "program": "our DFT code", "known_error": "In our tests on 61 crystals, our DFT code and VASP agreed within 0.05 eV on a centre and 1 point on a share nine times in ten, but another choice of orbitals often changes a share by 10 to 60% of itself, and typically moves a centre by 0.1 eV, or by 0.3 for an early metal's d and 0.7 for a metal's p."}, "notes": ["Our DFT code projects the states on free atoms' orbitals, made orthogonal by Löwdin's method, and our own script averages over energy, so counts and shares are approximate.", "A shell's centre is the mean energy of the middle 80% of its filled states, over all its element's atoms, and its marks are the means around their 10% and 90% points. Its count includes its share of the bonds, so a formally empty shell has one too.", "Energies are from the Fermi level, and states are counted down to −12 eV. A shell may have gaps between its marks, so its centre is a mean and needn't be a level. Weight in a distant band can pull a mark far out, and the centre too.", "Densities of states are of both spins, and are converged to about 5%, except beside narrow peaks and in dips. Those at the Fermi level are averaged over about 0.1 eV, so beside a steep edge they take in its tail.", "The rest of the states lies in shells that aren't named, such as most elements' outer s, or in no orbital, as between the atoms. Most metals' empty p shells aren't projected on, so their neighbours' counts and shares take in part of that weight.", "The remaining notes are on the crystal's structure and ground state.", "A non-collinear magnetic order, of which none was calculated, may be lower.", "r²SCAN can give a metal moments that are too large, or that the real one lacks, and can choose the wrong order."], "caution": "The crystal's structure or ground state is in some doubt; see the notes after the results.", "structure": {"cell": {"a": 5.386, "b": 7.529, "c": 2.712}, "sites": [["Mn", "2a", 0, 0, 0], ["Rh", "2b", 0.5, 0, 0], ["Rh", "4f", 0.25, 0.25, 0.5]], "relaxed_in": "r²SCAN", "starting_structure": "a calculated one from the Alexandria database"}, "values": {"filled_shells": {"Mn 3d": {"electrons_per_atom": 5.5, "centre_eV": -2.98, "lower_mark_eV": -4.9, "upper_mark_eV": -1.0}, "Rh 4d": {"electrons_per_atom": 8.3, "centre_eV": -2.87, "lower_mark_eV": -5.2, "upper_mark_eV": -0.6}}, "states_at_the_fermi_level_per_eV_per_atom": 1.03, "mean_states_per_eV_per_atom_in_ranges_from_the_fermi_level": {"−1.5 to 0 eV": 1.3, "−0.3 to 0 eV": 1.1, "0 to 0.3 eV": 0.88, "0 to 1.5 eV": 0.74}, "shares_at_the_fermi_level_percent": {"Rh 4d": 80, "Mn 3d": 12, "the rest": 8}, "states_at_the_fermi_level_per_eV_per_atom_of_its_element": {"Mn 3d": 0.51, "Rh 4d": 1.09}}, "ground_state": {"method": "r²SCAN", "program": "our DFT code", "energy_above_hull_meV_per_atom": 2, "magnetic_order": "antiferromagnetic"}, "notes_on_the_results": {"notes": ["Within 1.5 eV of the Fermi level the density of states, per eV and atom and averaged over about 0.1 eV, is highest (1.54) at −1.05 eV. Within 1.5 eV of the Fermi level it is lowest (0.53) at +1.15 eV.", "The remaining notes are on the crystal's structure and ground state.", "In its magnetic order, a distortion shifts atoms by up to 0.03 Å, which is averaged out in the structure that is given."]}, "run_times": {"this_property": ["Our DFT code, r²SCAN single point with density of states (16 atoms, 8×8×8 k-mesh, 14×14×14 k-mesh for the density of states, spin-polarised): 2.7 min on 16 vCPUs (Intel Xeon)."]}}